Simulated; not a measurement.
{"formula": "In3AlF6", "space_group": "Fmmm", "property": "Bader charges", "method": {"name": "r²SCAN, with Bader's analysis of the density", "program": "our DFT code", "known_error": "In our tests on over 100 crystals, our DFT code's and VASP's mean charges of an element differed by 0.01 e in the median, and by about 0.3 e at most, in perchlorates, where our DFT code's match a calculation with all the electrons."}, "notes": ["A Bader charge is not an oxidation state: in a salt it's usually smaller, and in an alloy it also counts how the atoms share the space.", "Our own script averages the atoms' charges, and gives any maximum of the density on a bond between two like atoms of a non-metal or metalloid to those atoms.", "The remaining notes are on the crystal's structure and ground state.", "The gap of a halide in r²SCAN is typically 25 to 35% too narrow, by our tests."], "values": {"mean_charges_e": {"In": 0.92, "Al": 2.63, "F": -0.9}, "mean_basin_volumes_Å3": {"In": 27.2, "Al": 3.0, "F": 14.4}}, "structure": {"cell": {"a": 7.367, "b": 8.866, "c": 10.456}, "sites": [["In", "4a", 0, 0, 0], ["In", "8f", 0.25, 0.25, 0.25], ["Al", "4b", 0, 0, 0.5], ["F", "8h", 0, 0.2957, 0], ["F", "16n", 0.1747, 0, 0.3771]], "relaxed_in": "r²SCAN", "starting_structure": "a calculated one from the Alexandria database"}, "ground_state": {"method": "r²SCAN", "program": "our DFT code", "energy_above_hull_meV_per_atom": 110, "magnetic_order": "none"}, "run_times": {"this_property": ["Our DFT code, r²SCAN single point with Bader charges (10 atoms, 245 k-points): 15 s on 4 vCPUs (AMD EPYC)."]}}